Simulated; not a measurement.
{"what": "Decomposition of Al(N(CH3)2)2(dmap) in the gas", "formula": "AlC9H24N3O", "abbreviations": {"dmap": "1-dimethylamino-2-propoxide, C5H12NO"}, "about": "The first step by which one uncharged molecule falls into two, in the gas, which competes with atomic layer deposition. Routes of several steps, chains of radicals, reactions between molecules and those on surfaces weren't searched, and any of them can be far faster. The molecule is a precursor, a co-reactant or a possible by-product of a cycle that deposits a conductor, and may never have been made. Formulas show which atoms are joined, and no multiple bonds.", "method": {"program": "The DFT code, in Gaussian basis sets, with all electrons and scalar relativity (X2C), but for the values that are marked as in plane waves.", "search": "The learned potential OrbMol-v2 searched each species' shapes, conformers and spins. It also ranked the breaking of every bond outside a ring, and the usual eliminations, in which an atom or group moves through a ring of up to six to another that then leaves. It sought the saddles of up to six with low products. DFT followed the loss of each ligand from a metal, and what the potential found likeliest of the rest. Retro-ene steps, those that break two bonds of a ring, and most within one alkyl group weren't searched.", "structures": "The lowest few forms of each low spin, and the saddles, were relaxed in PBE0-D3(BJ), which also gave the harmonic vibrations. That used x2c-TZVPPall on C and H, and the energies' basis on other atoms.", "energies": "Single points on those structures, each with a search for lower electronic states, in x2c-TZVPPall (quadruple zeta from K on) with added diffuse functions, and with no counterpoise correction. Open shells are unrestricted, and so is a singlet where that lowers it. Each species has the spin that is lowest in ωB97M-V, which is the main method, and a saddle has the molecule's. ωB97M(2) is a double hybrid, which can fail badly for a partly filled d shell.", "CCSD(T)": "On restricted Hartree–Fock orbitals, in x2c-TZVPPall, plus MP2's change on going to x2c-QZVPPall with added diffuse functions. Hf to Hg instead have cc-pwCVTZ-PP and cc-pwCVQZ-PP, with core potentials. The valence is correlated, with any shells just under it. It isn't extrapolated to a complete basis.", "plane_waves": "Four functionals that are used on metals' surfaces are shown for comparison, and enter no rate. They are PAW single points on the same structures and spins, with 10 Å or more between periodic images, and cutoffs centred on 510 or 570 eV. RPBE has no dispersion, and optB88-vdW is close kin to rev-vdW-DF2, so their agreement shows little.", "thermal_terms": "An ideal gas of rigid rotors with unscaled harmonic vibrations, in one conformer. The entropy of modes under about 100 cm⁻¹ is damped by Grimme's formula. All the methods share these terms, and the spin–orbit shift.", "charges_and_bond_orders": "Intrinsic charges come from the DFT code's own form of intrinsic atomic orbitals, and bond orders are Wiberg–Mayer indices in similar orbitals.", "rates": "A channel with a saddle has transition-state theory's rate, with no tunnelling. One without is a rough ceiling, as no path was calculated: the equilibrium constant, times the rate at which its products would rejoin at every collision of hard spheres 5 Å across. That ceiling and kT/h cap every channel. A barrier to rejoining, a change of spin or the need to line up can make the real rate lower by powers of ten. Each is then slowed to 100 Pa of N2 by Lindemann and Hinshelwood's formula, with strong collisions and harmonic states. They're forward rates alone, and an error of 10 kJ/mol changes one 8-fold at 300 °C. The shared entropies' error can be tenfold too, and isn't in the spread."}, "check_against_measurements": "A check on 9 measured activation energies (of β-hydride elimination from alkyls of B, Al and Ga, and of the decay of SiH4, Si2H6 and GeH4) missed its marks, as only 5 gave a saddle in PBE0. With ωB97M-V added for such saddles, 9 of the same cases give one, and ωB97M-V is off by a mean of 10 kJ/mol (6.3%), and most on Si2H6, whose saddle lies under its products. Its changes between like molecules are 83% off, and too few are clear for a verdict. On 36 measured main-group bond enthalpies (nearly all to H, halogens or alkyls, and none of them to Ga or In), ωB97M-V is off by a mean of 10 kJ/mol (3.1%), and passes the marks that were set beforehand. Those had too few cases like this molecule's fastest channel to check it. Against 5 measured rates of silanes' and aluminium alkyls' eliminations at high pressure, the rates were off by a mean factor of 18.1 in ωB97M-V, 19.8 in PBE0-D3(BJ) and 86.0 in r²SCAN-D4. As free-energy barriers, in ωB97M-V, 8 differences between them of over 0.2 eV (0.68 on average) were 29% off, and 100% had the right sign. So ωB97M-V missed our pass mark (tenfold, with differences under 50% off and 85% right in sign). No transition metal's rate was checked, nor the slowing at low pressure.", "searched": {"starts_of_the_molecule": 36, "channels_ranked_by_the_learned_potential": 22, "saddles_sought": 6, "saddles_that_it_found": 6}, "channels": [{"reaction": "Al(N(CH3)2)2(dmap) → Al(CH3N(CH2)CH2CH(CH3)O)(N(CH3)2) + HN(CH3)2", "how": "H moves from C to N through a ring of 5 atoms, and the bond between that N and Al breaks", "products_less_the_molecule": {"enthalpy_at_298_K_kJ_per_mol": {"ωB97M-V": 191.3, "PBE0-D3(BJ)": 187.9, "r²SCAN-D4": 190.7, "ωB97M(2)": 190.6, "CCSD(T)": 193.2}, "agreement": "They agree on its sign, and span 5 kJ/mol, or 3% of ωB97M-V's.", "the_same_in_plane_waves": {"rev-vdW-DF2": 180.1, "r²SCAN+rVV10": 192.5, "optB88-vdW": 188.9, "RPBE": 123.5}, "PBE0-D3(BJ)_entropy_at_298_K_and_1_bar_J_per_mol_K": 178}, "saddle": {"notes": "It's the lowest of 24 tries with the learned potential, refined in PBE0-D3(BJ). It was followed downhill to both sides in PBE0-D3(BJ). In ωB97M-V's enthalpy it lies below the separate products.", "over_the_molecule": {"enthalpy_at_298_K_kJ_per_mol": {"ωB97M-V": 167.7, "PBE0-D3(BJ)": 159.3, "r²SCAN-D4": 158.5, "ωB97M(2)": 168.2, "CCSD(T)": 167.9}, "agreement": "They agree on its sign, and span 10 kJ/mol, or 6% of ωB97M-V's.", "the_same_in_plane_waves": {"rev-vdW-DF2": 152.5, "r²SCAN+rVV10": 158.6, "optB88-vdW": 158.3, "RPBE": 152.0}, "PBE0-D3(BJ)_entropy_at_298_K_and_1_bar_J_per_mol_K": -9}, "in_PBE0-D3(BJ)": {"imaginary_wavenumber_cm⁻¹": 465, "breaking": [{"bond": "C–H", "length_Å": 1.69, "PBE0_order": 0.28}, {"bond": "Al–N", "length_Å": 1.959, "PBE0_order": 0.46}], "forming": [{"bond": "N–H", "length_Å": 1.151, "PBE0_order": 0.55}], "atoms_Å": "Al 0.000 0.000 0.000; C -2.944 1.598 -2.079; H -3.794 1.158 -2.608; H -3.301 2.454 -1.506; H -2.220 1.958 -2.813; C -2.292 0.594 -1.154; H -3.039 0.256 -0.420; O -1.201 1.163 -0.489; C -1.809 -0.631 -1.934; H -1.300 -0.295 -2.843; H -2.644 -1.284 -2.218; N -0.836 -1.384 -1.133; C -0.172 -2.404 -1.934; H 0.256 -1.965 -2.838; H -0.887 -3.184 -2.215; H 0.632 -2.855 -1.353; C -1.463 -1.932 0.130; H -0.958 -2.880 0.340; H -2.517 -2.157 -0.063; H -1.059 -0.947 1.443; C 2.317 0.062 -1.634; H 2.727 1.026 -1.973; H 1.561 -0.234 -2.364; H 3.136 -0.671 -1.692; N 1.759 0.151 -0.312; C 2.723 0.657 0.627; H 3.571 -0.031 0.767; H 3.146 1.619 0.299; H 2.272 0.826 1.606; C 0.585 -1.028 2.741; H 1.444 -0.452 3.090; H 0.958 -1.871 2.157; H 0.058 -1.419 3.618; N -0.305 -0.222 1.922; C -0.917 0.875 2.658; H -0.160 1.591 2.991; H -1.447 0.505 3.541; H -1.618 1.398 2.008"}}, "forward_rate_at_300_°C": {"log10_per_s_in_100_Pa_of_N2": {"ωB97M-V": -2.6, "PBE0-D3(BJ)": -1.9, "r²SCAN-D4": -1.8, "ωB97M(2)": -2.7, "CCSD(T)": -2.6}, "in_ωB97M-V": {"at_high_pressure": {"log10_per_s": -2.6, "Arrhenius_energy_kJ_per_mol": 173, "log10_of_the_prefactor_per_s": 13.1}, "log10_of_the_share_of_10_Pa_of_this_reactant_that_this_step_alone_would_split_at_equilibrium": -2.0}}}, {"reaction": "Al(N(CH3)2)2(dmap) → AlH(N(CH3)2)(dmap) + CH3NCH2", "how": "H moves from C to Al through a ring of 4 atoms, and the bond between that Al and N breaks", "products_less_the_molecule": {"enthalpy_at_298_K_kJ_per_mol": {"ωB97M-V": 163.4, "PBE0-D3(BJ)": 170.4, "r²SCAN-D4": 166.0, "ωB97M(2)": 160.5, "CCSD(T)": 159.6}, "agreement": "They agree on its sign, and span 11 kJ/mol, or 7% of ωB97M-V's.", "the_same_in_plane_waves": {"rev-vdW-DF2": 148.8, "r²SCAN+rVV10": 167.8, "optB88-vdW": 150.8, "RPBE": 105.9}, "PBE0-D3(BJ)_entropy_at_298_K_and_1_bar_J_per_mol_K": 179}, "saddle": {"notes": "It's the lowest of 32 tries with the learned potential, refined in PBE0-D3(BJ). Only the potential's own saddle, which lies close by, was followed downhill to both sides.", "over_the_molecule": {"enthalpy_at_298_K_kJ_per_mol": {"ωB97M-V": 212.4, "PBE0-D3(BJ)": 209.5, "r²SCAN-D4": 197.6, "ωB97M(2)": 215.6, "CCSD(T)": 215.8}, "agreement": "They agree on its sign, and span 18 kJ/mol, or 9% of ωB97M-V's.", "the_same_in_plane_waves": {"rev-vdW-DF2": 189.7, "r²SCAN+rVV10": 197.7, "optB88-vdW": 191.3, "RPBE": 191.2}, "PBE0-D3(BJ)_entropy_at_298_K_and_1_bar_J_per_mol_K": -7}, "in_PBE0-D3(BJ)": {"imaginary_wavenumber_cm⁻¹": 422, "breaking": [{"bond": "C–H", "length_Å": 1.748, "PBE0_order": 0.26}, {"bond": "Al–N", "length_Å": 2.062, "PBE0_order": 0.35}], "forming": [{"bond": "Al–H", "length_Å": 1.749, "PBE0_order": 0.46}], "atoms_Å": "Al 0.000 0.000 0.000; C -2.552 1.295 -2.606; H -3.150 0.876 -3.420; H -3.112 2.111 -2.150; H -1.629 1.705 -3.024; C -2.227 0.244 -1.563; H -3.181 -0.139 -1.166; O -1.476 0.782 -0.526; C -1.454 -0.916 -2.188; H -0.661 -0.510 -2.822; H -2.095 -1.563 -2.801; N -0.796 -1.673 -1.121; C 0.217 -2.573 -1.657; H 0.943 -1.993 -2.224; H -0.234 -3.338 -2.301; H 0.730 -3.068 -0.831; C -1.761 -2.424 -0.323; H -2.291 -3.160 -0.940; H -2.487 -1.745 0.122; H -1.235 -2.936 0.481; C 1.788 1.533 -1.538; H 2.478 2.163 -0.951; H 0.857 2.093 -1.652; H 2.234 1.421 -2.539; N 1.541 0.258 -0.917; C 2.751 -0.482 -0.716; H 3.249 -0.738 -1.665; H 3.497 0.075 -0.121; H 2.556 -1.421 -0.190; C 0.763 0.204 2.173; H 1.782 0.016 1.844; H 0.262 -1.194 1.251; H 0.488 -0.243 3.133; N 0.125 1.221 1.656; C -1.143 1.538 2.282; H -1.023 1.699 3.358; H -1.882 0.738 2.133; H -1.553 2.440 1.831"}}, "forward_rate_at_300_°C": {"log10_per_s_in_100_Pa_of_N2": {"ωB97M-V": -6.7, "PBE0-D3(BJ)": -6.4, "r²SCAN-D4": -5.3, "ωB97M(2)": -7.0, "CCSD(T)": -7.0}, "in_ωB97M-V": {"at_high_pressure": {"log10_per_s": -6.7, "Arrhenius_energy_kJ_per_mol": 217, "log10_of_the_prefactor_per_s": 13.1}, "log10_of_the_share_of_10_Pa_of_this_reactant_that_this_step_alone_would_split_at_equilibrium": -0.7}}}, {"reaction": "Al(N(CH3)2)2(dmap) → Al(CH3N(CH3)CH2CH(CH2)O)(N(CH3)2) + HN(CH3)2", "how": "H moves from C to N through a ring of 6 atoms, and the bond between that N and Al breaks", "products_less_the_molecule": {"enthalpy_at_298_K_kJ_per_mol": {"ωB97M-V": 205.0, "PBE0-D3(BJ)": 201.7, "r²SCAN-D4": 207.2, "ωB97M(2)": 203.9, "CCSD(T)": 208.0}, "agreement": "They agree on its sign, and span 6 kJ/mol, or 3% of ωB97M-V's.", "the_same_in_plane_waves": {"rev-vdW-DF2": 195.5, "r²SCAN+rVV10": 208.5, "optB88-vdW": 204.6, "RPBE": 147.6}, "PBE0-D3(BJ)_entropy_at_298_K_and_1_bar_J_per_mol_K": 173}, "saddle": {"notes": "It's the lowest of 24 tries with the learned potential, refined in PBE0-D3(BJ). It was followed downhill to both sides in PBE0-D3(BJ).", "over_the_molecule": {"enthalpy_at_298_K_kJ_per_mol": {"ωB97M-V": 214.7, "PBE0-D3(BJ)": 205.4, "r²SCAN-D4": 206.8, "ωB97M(2)": 215.7, "CCSD(T)": 216.7}, "agreement": "They agree on its sign, and span 11 kJ/mol, or 5% of ωB97M-V's.", "the_same_in_plane_waves": {"rev-vdW-DF2": 198.9, "r²SCAN+rVV10": 206.5, "optB88-vdW": 205.4, "RPBE": 207.5}, "PBE0-D3(BJ)_entropy_at_298_K_and_1_bar_J_per_mol_K": -20}, "in_PBE0-D3(BJ)": {"imaginary_wavenumber_cm⁻¹": 538, "breaking": [{"bond": "C–H", "length_Å": 1.676, "PBE0_order": 0.26}, {"bond": "Al–N", "length_Å": 1.983, "PBE0_order": 0.45}], "forming": [{"bond": "N–H", "length_Å": 1.147, "PBE0_order": 0.56}], "atoms_Å": "Al 0.000 0.000 0.000; C -0.590 0.911 -2.237; H -0.658 0.505 -3.255; H -0.494 1.999 -2.329; H 0.962 0.705 -1.640; C -1.821 0.607 -1.408; H -2.732 1.156 -1.683; O -1.505 0.894 -0.048; C -2.123 -0.891 -1.462; H -2.311 -1.250 -2.477; H -2.992 -1.110 -0.842; N -0.945 -1.612 -0.881; C -0.196 -2.327 -1.916; H 0.128 -1.621 -2.676; H -0.820 -3.099 -2.378; H 0.675 -2.809 -1.468; C -1.365 -2.561 0.157; H -2.011 -3.335 -0.271; H -1.906 -2.030 0.937; H -0.487 -3.026 0.605; C 2.795 -0.395 -1.255; H 3.486 0.127 -1.926; H 2.373 -1.240 -1.799; H 3.376 -0.785 -0.416; N 1.736 0.495 -0.820; C 2.236 1.735 -0.242; H 2.702 1.560 0.730; H 2.967 2.209 -0.905; H 1.402 2.427 -0.098; C 1.667 -0.888 2.214; H 2.053 -0.249 3.025; H 2.428 -0.912 1.432; H 1.599 -1.908 2.630; N 0.412 -0.418 1.707; C -0.585 -0.356 2.743; H -0.267 0.291 3.575; H -0.797 -1.347 3.183; H -1.519 0.050 2.351"}}, "forward_rate_at_300_°C": {"log10_per_s_in_100_Pa_of_N2": {"ωB97M-V": -7.5, "PBE0-D3(BJ)": -6.7, "r²SCAN-D4": -6.8, "ωB97M(2)": -7.6, "CCSD(T)": -7.7}, "in_ωB97M-V": {"at_high_pressure": {"log10_per_s": -7.5, "Arrhenius_energy_kJ_per_mol": 219, "log10_of_the_prefactor_per_s": 12.5}, "log10_of_the_share_of_10_Pa_of_this_reactant_that_this_step_alone_would_split_at_equilibrium": -2.8}}}, {"reaction": "Al(N(CH3)2)2(dmap) → Al(CH3NCH2CH(CH3)O)(N(CH3)2)2 + CH3", "how": "a covalent bond breaks", "products_less_the_molecule": {"enthalpy_at_298_K_kJ_per_mol": {"ωB97M-V": 329.1, "PBE0-D3(BJ)": 294.0, "r²SCAN-D4": 252.9, "ωB97M(2)": 332.0}, "agreement": "They agree on its sign, and span 79 kJ/mol, or 24% of ωB97M-V's.", "the_same_in_plane_waves": {"rev-vdW-DF2": 266.1, "r²SCAN+rVV10": 255.2, "optB88-vdW": 260.3, "RPBE": 215.1}, "PBE0-D3(BJ)_entropy_at_298_K_and_1_bar_J_per_mol_K": 184}, "ceiling_on_the_forward_rate_at_300_°C": {"log10_per_s_in_100_Pa_of_N2": {"ωB97M-V": -10.3, "PBE0-D3(BJ)": -7.1, "r²SCAN-D4": -3.4, "ωB97M(2)": -10.6}, "in_ωB97M-V": {"at_high_pressure": {"log10_per_s": -10.3, "Arrhenius_energy_kJ_per_mol": 328, "log10_of_the_prefactor_per_s": 19.6}, "log10_of_the_share_of_10_Pa_of_this_reactant_that_this_step_alone_would_split_at_equilibrium": -8.2}}}, {"reaction": "Al(N(CH3)2)2(dmap) → Al(N(CH3)2)(dmap) + N(CH3)2", "how": "a ligand leaves the metal", "products_less_the_molecule": {"enthalpy_at_298_K_kJ_per_mol": {"ωB97M-V": 410.6, "PBE0-D3(BJ)": 374.3, "r²SCAN-D4": 363.8, "ωB97M(2)": 400.3, "CCSD(T)": 399.3}, "agreement": "They agree on its sign, and span 47 kJ/mol, or 11% of ωB97M-V's.", "the_same_in_plane_waves": {"rev-vdW-DF2": 367.1, "r²SCAN+rVV10": 364.5, "optB88-vdW": 371.4, "RPBE": 312.0}, "PBE0-D3(BJ)_entropy_at_298_K_and_1_bar_J_per_mol_K": 202}, "ceiling_on_the_forward_rate_at_300_°C": {"log10_per_s_in_100_Pa_of_N2": {"ωB97M-V": -17.1, "PBE0-D3(BJ)": -13.8, "r²SCAN-D4": -12.8, "ωB97M(2)": -16.1, "CCSD(T)": -16.0}, "in_ωB97M-V": {"at_high_pressure": {"log10_per_s": -17.1, "Arrhenius_energy_kJ_per_mol": 408, "log10_of_the_prefactor_per_s": 20.1}, "log10_of_the_share_of_10_Pa_of_this_reactant_that_this_step_alone_would_split_at_equilibrium": -11.4}}}, {"reaction": "Al(N(CH3)2)2(dmap) → Al(N(CH3)2)2 + dmap", "how": "a ligand leaves the metal", "products_less_the_molecule": {"enthalpy_at_298_K_kJ_per_mol": {"ωB97M-V": 581.1, "PBE0-D3(BJ)": 533.6, "r²SCAN-D4": 515.9, "ωB97M(2)": 571.2, "CCSD(T)": 580.8}, "agreement": "They agree on its sign, and span 65 kJ/mol, or 11% of ωB97M-V's.", "the_same_in_plane_waves": {"rev-vdW-DF2": 491.1, "r²SCAN+rVV10": 519.5, "optB88-vdW": 499.7, "RPBE": 417.7}, "PBE0-D3(BJ)_entropy_at_298_K_and_1_bar_J_per_mol_K": 227}, "ceiling_on_the_forward_rate_at_300_°C": {"log10_per_s_in_100_Pa_of_N2": {"ωB97M-V": -31.3, "PBE0-D3(BJ)": -27.0, "r²SCAN-D4": -25.4, "ωB97M(2)": -30.4, "CCSD(T)": -31.3}, "in_ωB97M-V": {"at_high_pressure": {"log10_per_s": -31.3, "Arrhenius_energy_kJ_per_mol": 580, "log10_of_the_prefactor_per_s": 21.6}, "log10_of_the_share_of_10_Pa_of_this_reactant_that_this_step_alone_would_split_at_equilibrium": -18.5}}}], "these_channels_together": {"conditions": "10 Pa of the vapour in 100 Pa of N2. In ωB97M-V at 300 °C the fastest is Al(N(CH3)2)2(dmap) → Al(CH3N(CH2)CH2CH(CH3)O)(N(CH3)2) + HN(CH3)2, which has the rate of its saddle. It's for single molecules, with no oligomer counted.", "fastest_of_them_at_300_°C": "the same in every method", "log10_of_the_forward_rate_per_s": {"100 °C": {"ωB97M-V": -11.0, "PBE0-D3(BJ)": -9.8, "r²SCAN-D4": -9.7, "ωB97M(2)": -11.1, "CCSD(T)": -11.1}, "200 °C": {"ωB97M-V": -6.0, "PBE0-D3(BJ)": -5.0, "r²SCAN-D4": -4.9, "ωB97M(2)": -6.0, "CCSD(T)": -6.0}, "300 °C": {"ωB97M-V": -2.6, "PBE0-D3(BJ)": -1.9, "r²SCAN-D4": -1.8, "ωB97M(2)": -2.7, "CCSD(T)": -2.6}, "400 °C": {"ωB97M-V": -0.3, "PBE0-D3(BJ)": 0.4, "r²SCAN-D4": 0.6, "ωB97M(2)": -0.3, "CCSD(T)": -0.3}}, "spread_across_methods_in_powers_of_ten": {"100 °C": 1.4, "200 °C": 1.1, "300 °C": 0.9, "400 °C": 0.9}, "°C_at_which_the_forward_rate_reaches_0.01_per_s": {"ωB97M-V": 325, "PBE0-D3(BJ)": 295, "r²SCAN-D4": 290, "ωB97M(2)": 325, "CCSD(T)": 325}, "°C_at_which_Al(N(CH3)2)2(dmap) → Al(CH3N(CH2)CH2CH(CH3)O)(N(CH3)2) + HN(CH3)2_alone_would_split_1%_of_10_Pa_of_its_reactant_at_equilibrium": {"ωB97M-V": 300, "PBE0-D3(BJ)": 290, "r²SCAN-D4": 300, "ωB97M(2)": 300, "CCSD(T)": 305}}, "species": [{"species": "Al(N(CH3)2)2(dmap)", "spin_in_ωB97M-V": "singlet", "in_PBE0-D3(BJ)": {"ligands": [{"ligand": "dmap", "count": 1, "distances_Å": {"Al–N": [2.075], "Al–O": [1.748]}, "summed_bond_order": 1.0, "intrinsic_charge_e": -0.31}, {"ligand": "N(CH3)2", "count": 2, "distances_Å": {"Al–N": [1.805]}, "summed_bond_order": 0.75, "intrinsic_charge_e": -0.46}], "centre's_charge_e": {"intrinsic": 1.21, "Bader": 2.49}, "dipole_moment_D": 4.56, "highest_filled_level_eV": -5.35, "orbital_gap_eV": 4.96, "zero_point_energy_kJ_per_mol": 888.4, "entropy_at_298_K_J_per_mol_K": 570, "atoms_Å": "Al 0.000 0.000 0.000; C -2.327 1.587 -2.657; H -3.023 1.209 -3.411; H -2.728 2.516 -2.252; H -1.373 1.809 -3.141; C -2.125 0.587 -1.537; H -3.111 0.388 -1.084; O -1.257 1.074 -0.566; C -1.568 -0.728 -2.091; H -0.740 -0.500 -2.767; H -2.321 -1.305 -2.642; N -1.004 -1.525 -0.986; C -0.132 -2.582 -1.494; H 0.673 -2.133 -2.073; H -0.693 -3.285 -2.120; H 0.301 -3.128 -0.655; C -2.060 -2.110 -0.157; H -2.646 -2.833 -0.735; H -2.722 -1.329 0.210; H -1.608 -2.607 0.700; C 2.701 -0.751 -0.702; H 3.046 -1.178 -1.659; H 2.459 -1.591 -0.045; H 3.570 -0.236 -0.262; N 1.573 0.118 -0.877; C 1.871 1.204 -1.772; H 2.711 1.821 -1.415; H 2.151 0.846 -2.778; H 1.006 1.861 -1.882; C 1.206 -0.556 2.552; H 1.312 0.202 3.344; H 2.104 -0.504 1.935; H 1.203 -1.537 3.055; N 0.024 -0.340 1.764; C -1.156 -0.274 2.583; H -1.049 0.469 3.388; H -1.389 -1.235 3.073; H -2.026 0.023 1.994"}}, {"species": "Al(N(CH3)2)(dmap)", "spin_in_ωB97M-V": "doublet", "in_PBE0-D3(BJ)": {"ligands": [{"ligand": "dmap", "count": 1, "distances_Å": {"Al–N": [2.1], "Al–O": [1.754]}, "summed_bond_order": 1.05, "intrinsic_charge_e": -0.32}, {"ligand": "N(CH3)2", "count": 1, "distances_Å": {"Al–N": [1.807]}, "summed_bond_order": 0.81, "intrinsic_charge_e": -0.45}], "centre's_charge_e": {"intrinsic": 0.77, "Bader": 1.72}, "atoms_Å": "Al 0.000 0.000 0.000; C -1.264 0.475 -3.679; H -2.080 1.197 -3.649; H -1.413 -0.181 -4.542; H -0.329 1.023 -3.812; C -1.231 -0.311 -2.384; H -2.186 -0.855 -2.298; O -1.066 0.531 -1.288; C -0.088 -1.327 -2.402; H 0.825 -0.817 -2.721; H -0.278 -2.162 -3.088; N 0.152 -1.821 -1.035; C -0.895 -2.753 -0.615; H -0.712 -3.060 0.414; H -0.908 -3.637 -1.262; H -1.867 -2.264 -0.656; C 1.468 -2.447 -0.916; H 1.546 -3.324 -1.568; H 2.233 -1.718 -1.179; H 1.626 -2.757 0.117; C 2.628 0.604 0.951; H 3.571 0.186 0.560; H 2.270 -0.071 1.735; H 2.884 1.559 1.434; N 1.637 0.761 -0.077; C 2.044 1.694 -1.093; H 2.941 1.350 -1.636; H 1.244 1.839 -1.822; H 2.291 2.681 -0.673"}}, {"species": "N(CH3)2", "spin_in_ωB97M-V": "doublet", "in_PBE0-D3(BJ)": {"bond_lengths_Å": {"C–H": [1.09, 1.1], "C–N": [1.43]}, "atoms_Å": "C 0.000 0.000 0.000; H 0.303 0.885 -0.580; H 0.842 -0.690 0.051; H -0.813 -0.475 -0.570; N -0.434 0.366 1.310; C -1.540 1.269 1.267; H -2.394 0.826 0.733; H -1.858 1.538 2.274; H -1.280 2.189 0.720"}}, {"species": "Al(N(CH3)2)2", "spin_in_ωB97M-V": "doublet", "in_PBE0-D3(BJ)": {"ligands": [{"ligand": "N(CH3)2", "count": 2, "distances_Å": {"Al–N": [1.789]}, "summed_bond_order": 0.92, "intrinsic_charge_e": -0.38}], "centre's_charge_e": {"intrinsic": 0.76, "Bader": 1.62}, "atoms_Å": "Al 0.000 0.000 0.000; C -2.225 0.839 1.603; H -3.264 0.517 1.436; H -2.061 1.750 1.024; H -2.136 1.103 2.666; N -1.280 -0.186 1.235; C -1.411 -1.365 2.055; H -0.659 -2.112 1.786; H -1.284 -1.135 3.123; H -2.399 -1.833 1.939; C 0.889 1.719 -2.081; H 1.839 1.313 -1.725; H 0.797 1.467 -3.147; H 0.951 2.814 -2.011; N -0.213 1.198 -1.311; C -1.487 1.675 -1.792; H -1.624 1.444 -2.858; H -1.582 2.765 -1.682; H -2.311 1.211 -1.247"}}, {"species": "dmap", "spin_in_ωB97M-V": "doublet", "in_PBE0-D3(BJ)": {"bond_lengths_Å": {"C–H": [1.09, 1.1, 1.11], "C–C": [1.53, 1.64], "C–O": [1.32], "C–N": [1.4, 1.44]}, "atoms_Å": "C 0.000 0.000 0.000; H -0.918 -0.190 -0.556; H -0.071 -0.515 0.960; H 0.838 -0.411 -0.568; C 0.158 1.503 0.215; H 0.335 2.015 -0.752; O -0.798 2.058 0.932; C 1.579 1.681 1.003; H 1.490 1.083 1.910; H 2.307 1.230 0.324; N 1.940 2.998 1.321; C 1.183 3.570 2.401; H 1.536 4.580 2.611; H 0.110 3.595 2.144; H 1.299 2.962 3.299; C 2.140 3.880 0.199; H 1.192 4.170 -0.277; H 2.645 4.788 0.532; H 2.767 3.392 -0.548"}}, {"species": "Al(CH3NCH2CH(CH3)O)(N(CH3)2)2", "spin_in_ωB97M-V": "doublet", "in_PBE0-D3(BJ)": {"ligands": [{"ligand": "CH3NCH2CH(CH3)O", "count": 1, "distances_Å": {"Al–N": [1.892], "Al–O": [1.746]}, "summed_bond_order": 1.16, "intrinsic_charge_e": -0.63}, {"ligand": "N(CH3)2", "count": 1, "distances_Å": {"Al–N": [1.788]}, "summed_bond_order": 0.79, "intrinsic_charge_e": -0.44}, {"ligand": "N(CH3)2", "count": 1, "distances_Å": {"Al–N": [1.862]}, "summed_bond_order": 0.58, "intrinsic_charge_e": -0.17}], "centre's_charge_e": {"intrinsic": 1.23, "Bader": 2.5}, "atoms_Å": "Al 0.000 0.000 0.000; C -2.722 -0.266 -1.287; H -2.232 0.068 -2.202; H -2.973 -1.333 -1.396; H -3.675 0.270 -1.187; N -1.885 -0.031 -0.160; C -2.413 -0.417 1.118; H -3.426 -0.015 1.260; H -2.507 -1.517 1.175; C -1.449 0.084 2.207; H -1.699 1.140 2.402; C -1.618 -0.691 3.496; H -0.945 -0.299 4.259; H -2.644 -0.621 3.868; H -1.377 -1.745 3.337; O -0.131 0.004 1.741; C 0.567 2.570 -1.014; H -0.382 2.747 -0.500; H 0.457 2.951 -2.041; H 1.328 3.196 -0.521; N 0.910 1.173 -0.996; C 2.154 0.909 -1.661; H 2.402 -0.155 -1.618; H 2.123 1.200 -2.723; H 2.996 1.457 -1.208; C 0.156 -2.053 -2.026; H 0.335 -1.162 -2.628; H -0.822 -2.473 -2.311; H 0.909 -2.807 -2.290; N 0.211 -1.739 -0.629; C -0.036 -2.871 0.213; H 0.695 -3.668 0.022; H 0.029 -2.584 1.262; H -1.032 -3.308 0.028"}}, {"species": "CH3", "spin_in_ωB97M-V": "doublet", "in_PBE0-D3(BJ)": {"bond_lengths_Å": {"C–H": [1.08]}, "atoms_Å": "C 0.000 0.000 0.000; H 0.208 0.568 0.894; H -0.318 -1.029 0.076; H 0.110 0.460 -0.970"}}, {"species": "Al(CH3N(CH2)CH2CH(CH3)O)(N(CH3)2)", "spin_in_ωB97M-V": "singlet", "in_PBE0-D3(BJ)": {"ligands": [{"ligand": "CH3N(CH2)CH2CH(CH3)O", "count": 1, "distances_Å": {"Al–C": [1.939], "Al–N": [2.019], "Al–O": [1.733]}, "summed_bond_order": 1.7, "intrinsic_charge_e": -0.82}, {"ligand": "N(CH3)2", "count": 1, "distances_Å": {"Al–N": [1.772]}, "summed_bond_order": 0.86, "intrinsic_charge_e": -0.4}], "centre's_charge_e": {"intrinsic": 1.22, "Bader": 2.44}, "atoms_Å": "Al 0.000 0.000 0.000; C 0.017 1.939 -0.027; H -0.618 2.640 0.516; H 0.432 2.428 -0.906; N 1.168 1.429 0.820; C 2.450 2.046 0.557; H 3.233 1.525 1.111; H 2.453 3.105 0.847; H 2.678 1.977 -0.507; C 0.857 1.344 2.243; H 0.720 2.345 2.677; H 1.717 0.875 2.730; C -0.398 0.484 2.492; H -1.279 1.131 2.362; C -0.406 -0.043 3.909; H -0.353 0.772 4.635; H -1.319 -0.609 4.091; H 0.446 -0.709 4.066; O -0.457 -0.573 1.570; C 0.410 -0.750 -2.713; H 1.407 -0.948 -3.134; H -0.314 -1.302 -3.331; H 0.203 0.315 -2.842; N 0.325 -1.127 -1.327; C 0.554 -2.534 -1.117; H -0.167 -3.150 -1.674; H 0.456 -2.789 -0.060; H 1.559 -2.840 -1.444"}}, {"species": "HN(CH3)2", "spin_in_ωB97M-V": "singlet", "in_PBE0-D3(BJ)": {"bond_lengths_Å": {"C–H": [1.09, 1.1], "C–N": [1.45], "N–H": [1.01]}, "atoms_Å": "C 0.000 0.000 0.000; H -0.868 -0.658 0.091; H -0.229 0.743 -0.765; H 0.844 -0.614 -0.354; N 0.241 0.653 1.266; H 0.952 1.363 1.157; C 0.626 -0.271 2.308; H 1.496 -0.897 2.051; H -0.209 -0.944 2.522; H 0.853 0.274 3.225"}}, {"species": "Al(CH3N(CH3)CH2CH(CH2)O)(N(CH3)2)", "spin_in_ωB97M-V": "singlet", "in_PBE0-D3(BJ)": {"ligands": [{"ligand": "CH3N(CH3)CH2CH(CH2)O", "count": 1, "distances_Å": {"Al–C": [1.96], "Al–N": [2.078], "Al–O": [1.774]}, "summed_bond_order": 1.69, "intrinsic_charge_e": -0.76}, {"ligand": "N(CH3)2", "count": 1, "distances_Å": {"Al–N": [1.782]}, "summed_bond_order": 0.82, "intrinsic_charge_e": -0.42}], "centre's_charge_e": {"intrinsic": 1.18, "Bader": 2.42}, "atoms_Å": "Al 0.000 0.000 0.000; C -0.326 1.705 0.911; H -0.036 2.568 0.312; H -0.212 1.941 1.969; C -1.737 1.229 0.490; H -2.490 2.012 0.363; O -1.523 0.527 -0.741; C -2.202 0.172 1.499; H -2.257 0.561 2.518; H -3.180 -0.221 1.219; N -1.191 -0.925 1.430; C -0.528 -1.173 2.707; H -1.234 -1.546 3.457; H 0.259 -1.914 2.565; H -0.077 -0.251 3.069; C -1.762 -2.164 0.900; H -0.966 -2.897 0.762; H -2.225 -1.954 -0.063; H -2.514 -2.575 1.582; C 2.624 -1.087 -0.206; H 2.775 -0.361 0.598; H 3.330 -0.833 -1.011; H 2.922 -2.074 0.181; N 1.260 -1.073 -0.661; C 1.024 -1.987 -1.748; H 1.668 -1.771 -2.612; H 1.214 -3.033 -1.460; H -0.011 -1.922 -2.094"}}, {"species": "AlH(N(CH3)2)(dmap)", "spin_in_ωB97M-V": "singlet", "in_PBE0-D3(BJ)": {"ligands": [{"ligand": "dmap", "count": 1, "distances_Å": {"Al–N": [2.072], "Al–O": [1.748]}, "summed_bond_order": 1.01, "intrinsic_charge_e": -0.31}, {"ligand": "N(CH3)2", "count": 1, "distances_Å": {"Al–N": [1.796]}, "summed_bond_order": 0.78, "intrinsic_charge_e": -0.45}, {"ligand": "H", "count": 1, "distances_Å": {"Al–H": [1.593]}, "summed_bond_order": 0.86, "intrinsic_charge_e": -0.27}], "centre's_charge_e": {"intrinsic": 1.03, "Bader": 2.42}, "atoms_Å": "Al 0.000 0.000 0.000; C -0.841 -0.522 3.787; H -0.438 -1.524 3.625; H -1.925 -0.602 3.872; H -0.447 -0.131 4.728; C -0.488 0.378 2.620; H -0.908 1.377 2.828; O -1.005 -0.112 1.426; C 1.031 0.507 2.483; H 1.477 1.117 3.277; H 1.470 -0.493 2.528; N 1.355 1.060 1.155; C 1.058 2.493 1.089; H 0.007 2.666 1.313; H 1.254 2.854 0.081; H 1.676 3.048 1.804; C 2.750 0.813 0.797; H 3.431 1.304 1.501; H 2.940 1.200 -0.205; H 2.935 -0.260 0.791; C 0.865 -2.716 0.315; H 1.910 -2.980 0.553; H 0.332 -2.571 1.258; H 0.425 -3.599 -0.174; N 0.766 -1.544 -0.508; C 1.374 -1.725 -1.796; H 2.458 -1.917 -1.727; H 1.237 -0.835 -2.417; H 0.938 -2.575 -2.342; H -0.344 1.009 -1.184"}}, {"species": "CH3NCH2", "spin_in_ωB97M-V": "singlet", "in_PBE0-D3(BJ)": {"bond_lengths_Å": {"C–H": [1.09, 1.1], "C–N": [1.26, 1.44]}, "atoms_Å": "C 0.000 0.000 0.000; H 0.490 0.944 -0.275; H -1.029 0.052 0.350; N 0.572 -1.117 -0.072; C 1.933 -1.149 -0.540; H 2.561 -1.608 0.227; H 1.991 -1.792 -1.421; H 2.336 -0.158 -0.790"}}], "relaxed_again_in_plane_waves": {"method": "From the same search, relaxed in rev-vdW-DF2 with the spin held, and with vibrations by finite differences. Its entropy is harmonic, at 1 bar, with softer modes raised to 50 cm⁻¹.", "species": [{"species": "Al(N(CH3)2)2(dmap)", "in_rev-vdW-DF2": {"spin": "singlet", "entropy_at_298_K_J_per_mol_K": 589, "wavenumbers_cm⁻¹_(imaginary_as_negative)": "37 41 61 84 95 114 139 148 168 181 193 214 230 235 240 244 248 255 265 282 287 294 334 362 382 404 426 470 483 528 564 665 720 821 846 906 937 980 984 987 1010 1058 1060 1062 1080 1083 1084 1092 1119 1128 1128 1162 1166 1171 1175 1232 1255 1258 1262 1293 1319 1341 1353 1391 1393 1396 1413 1415 1420 1420 1422 1428 1429 1430 1433 1436 1444 1447 1450 1454 1455 1456 1472 1474 2793 2798 2809 2810 2825 2839 2847 2851 2855 2904 2915 2920 2938 2969 2971 2979 2989 3005 3008 3009 3022 3029 3053 3057"}}]}, "run_times": ["search over shapes, conformers and spins, with the learned potential OrbMol-v2, 6 runs (28 to 38 atoms): 169 to 287 s each on 16 vCPUs (AMD EPYC).", "rev-vdW-DF2 relaxations and vibrations in plane waves, in the DFT code (38 atoms): 2,282 s on 16 vCPUs (AMD EPYC).", "single points in four functionals in plane waves, in the DFT code, 10 runs (28 to 38 atoms): 99 to 345 s each on 16 vCPUs (AMD EPYC).", "PBE0-D3(BJ) relaxations and vibrations, in the DFT code, 6 runs (28 to 38 atoms): 178 to 874 s each on 16 vCPUs (AMD EPYC).", "single points in four functionals, with PBE0's charges and bond orders, in the DFT code, 9 runs (28 to 38 atoms): 101 to 251 s each on 16 vCPUs (AMD EPYC).", "survey of the ways to fall apart, with the learned potential OrbMol-v2 (38 atoms): 170 s on 16 vCPUs (AMD EPYC).", "CCSD(T) in a triple-zeta basis, and MP2 in a quadruple-zeta one, in the DFT code, 8 runs (28 to 38 atoms): 29 to 955 s each on one H200.", "search over shapes, conformers and spins, with the learned potential OrbMol-v2, 6 runs (4 to 19 atoms): 13 to 117 s each on 4 vCPUs (AMD EPYC, Intel Xeon).", "PBE0-D3(BJ) relaxations and vibrations, in the DFT code, 4 runs (4 to 10 atoms): 8 to 37 s each on 4 vCPUs (AMD EPYC).", "single points in four functionals, with PBE0's charges and bond orders, in the DFT code, 4 runs (4 to 10 atoms): 8 to 22 s each on 4 vCPUs (AMD EPYC).", "CCSD(T) in a triple-zeta basis, and MP2 in a quadruple-zeta one, in the DFT code, 3 runs (8 to 10 atoms): 8 to 25 s each on 8 vCPUs (AMD EPYC).", "single points in four functionals in plane waves, in the DFT code, 6 runs (4 to 19 atoms): 61 to 266 s each on 8 vCPUs (AMD EPYC).", "PBE0-D3(BJ) relaxations and vibrations, in the DFT code, 2 runs (19 atoms): 101 to 130 s each on 8 vCPUs (AMD EPYC).", "single points in four functionals, with PBE0's charges and bond orders, in the DFT code, 2 runs (19 atoms): 67 to 98 s each on 8 vCPUs (AMD EPYC).", "CCSD(T) in a triple-zeta basis, and MP2 in a quadruple-zeta one, in the DFT code (19 atoms): 1,501 s on 16 vCPUs (AMD EPYC).", "CCSD(T) in a triple-zeta basis, and MP2 in a quadruple-zeta one, in the DFT code, in which at least one calculation stopped for want of memory (19 atoms): 86 s on 16 vCPUs (AMD EPYC).", "CCSD(T) in a triple-zeta basis, and MP2 in a quadruple-zeta one, in the DFT code (19 atoms): 698 s on 32 vCPUs (AMD EPYC).", "CCSD(T), not tried on CPUs once it had given no value on a GPU: 4 s on 4 vCPUs (Intel Xeon).", "CCSD(T) in a triple-zeta basis, and MP2 in a quadruple-zeta one, in the DFT code (4 atoms): 4 s on 4 vCPUs (AMD EPYC).", "search for a saddle point, with the learned potential OrbMol-v2, 6 runs (38 atoms): 1,048 to 1,390 s each on 16 vCPUs (AMD EPYC).", "PBE0-D3(BJ) saddle search and vibrations, in the DFT code, 3 runs (38 atoms): 266 to 833 s each on 16 vCPUs (AMD EPYC).", "CCSD(T) in a triple-zeta basis, and MP2 in a quadruple-zeta one, in the DFT code (38 atoms): 109 s on one H100."]}